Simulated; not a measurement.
{"material": "amorphous Hf₅₆La₃₅Si₉ oxide", "nominal_atomic_percent": {"Hf": 19.82, "La": 12.39, "O": 64.6, "Si": 3.19}, "how_its_cells_were_made": "The learned potential PET-MAD-S 1.6 cooled 6 melts of about 98 atoms (starting temperature 4300 to 4500 K) at 95 to 99 K/ps, with its pressure corrected to DFT's, to 45% of their starting temperature, and then to 300 K in a few ps. VASP, in r²SCAN+rVV10 without spin, then relaxed each glass's atoms and volume at 0 K. Springs kept the hot anions from pairing. So fast a quench leaves more disorder than a real glass has, and the composition may really crystallise or unmix.", "cell": "Number 4 of 6. One cell's values scatter about the glass's.", "atoms_in_the_cell": {"Hf": 19, "La": 12, "O": 62, "Si": 3}, "structure": {"method": "A learned potential's quench, last relaxed in r²SCAN+rVV10 by our DFT code.", "cubic_cell_side_angstrom": 11.035, "positions_angstrom": {"Hf": [[3.41, 1.7, 6.58], [8.58, 6.02, 4.97], [6.24, 6.79, 7.54], [2.05, 4.69, 10.88], [10.63, 7.26, 10.55], [9.4, 3.24, 7.81], [10.21, 3.3, 0.23], [6.29, 3.55, 2.96], [0.64, 4.25, 5.31], [6.26, 3.89, 6.22], [9.2, 7.83, 7.59], [3.86, 9.72, 7.44], [4.69, 3.52, 9.19], [6.9, 8.98, 10.11], [9.29, 2.73, 3.7], [5.74, 0.68, 3.88], [4.77, 5.9, 1.58], [5.66, 8.97, 2.03], [2.72, 10.12, 3.87]], "La": [[7.26, 1.21, 0.49], [8.54, 9.75, 4.68], [10.64, 10.8, 9.44], [7.7, 5.35, 10.39], [0.92, 6.33, 2.58], [3.58, 7.42, 9.67], [10.99, 10.83, 1.94], [0.19, 0.98, 5.79], [3.83, 6.58, 4.86], [6.98, 0.55, 7.78], [2.71, 2.82, 2.76], [1.04, 8.54, 6.27]], "O": [[7.58, 2.77, 7.14], [6.41, 4.74, 1.26], [9.86, 1.23, 0.41], [4.73, 4.72, 3.34], [7.45, 8.02, 1.04], [6.13, 10.23, 0.44], [0.74, 4.09, 1.29], [7.46, 1.79, 3.01], [3.72, 0.83, 4.72], [10.88, 9.16, 0.03], [1.54, 6.11, 6.37], [6.17, 5.87, 5.68], [9.5, 9.12, 2.58], [5.64, 2.61, 4.84], [8.42, 5.89, 7.11], [9.98, 1.41, 7.85], [4.41, 7.39, 7.29], [9.67, 0.74, 3.96], [4.44, 10.25, 2.86], [2.32, 8.88, 8.36], [8.72, 3.21, 9.75], [1.45, 6.7, 0.04], [10.27, 5.34, 4.22], [3.05, 2.8, 0.13], [8.8, 7.76, 9.61], [9.76, 7.63, 5.61], [2.07, 4.95, 4.1], [2.91, 5.29, 1.62], [0.34, 2.79, 3.74], [5.1, 2.04, 2.3], [9.85, 3.1, 5.72], [6.93, 10.11, 3.11], [10.09, 5.23, 10.38], [4.5, 3.41, 7.1], [9.01, 3.54, 1.81], [6.0, 2.24, 9.79], [6.29, 7.05, 9.55], [8.06, 10.57, 9.65], [4.21, 5.1, 10.46], [4.81, 0.46, 7.32], [1.8, 2.73, 5.97], [5.31, 9.42, 8.92], [0.01, 4.48, 7.46], [6.14, 4.81, 8.3], [1.62, 0.5, 10.4], [7.75, 4.16, 4.41], [2.15, 5.36, 8.88], [2.19, 0.1, 6.96], [7.37, 8.48, 7.15], [0.76, 10.07, 4.58], [5.15, 7.29, 3.07], [8.04, 7.22, 3.47], [1.97, 0.51, 2.61], [0.86, 3.0, 9.95], [10.18, 9.61, 7.32], [3.45, 9.1, 5.58], [9.76, 6.83, 1.36], [6.9, 0.14, 5.5], [2.23, 8.05, 3.51], [4.68, 7.75, 0.62], [3.08, 2.19, 8.74], [0.07, 7.01, 8.38]], "Si": [[8.69, 7.82, 2.09], [2.14, 1.95, 10.07], [0.97, 5.72, 7.85]]}}, "density": {"method": "The volume that VASP's r²SCAN+rVV10 gave after the learned potential's quench.", "known_error": "It was 4% from the measured density (root mean square) in 45 oxide glasses and dense films.", "g_per_cm3": 7.58}, "thermal_conductivity": {"method": "Calculated by the harmonic theory of Allen and Feldman, in r²SCAN+rVV10 without spin, by our plane-wave PAW DFT code. That relaxed the cell's atoms again at its volume, to 0.003 eV/Å, and found its force constants by perturbation theory, at 500 eV and Γ. They were interpolated to 4×4×4 wavevectors, with the long-ranged forces of the Born charges. A mode's diffusivity sums its couplings to the others by the heat flux, and we gave that sum's delta function a Gaussian's standard deviation of 1 meV, which is four spacings of the lower half of the modes. The modes have Bose–Einstein statistics, and the structure is frozen at every temperature. Anharmonicity, the long free paths of sound waves, any electrons' heat and a film's interfaces are left out.", "known_error": "It usually reads low, and it failed its check on films. For about 55 bulk oxide glasses at room temperature, it gave a median 0.8 of the measured value, and 0.65 to 1.1 for eight in ten. About a quarter of those were measured as diffusivities, which we multiplied by our own heat capacities. For 19 oxide and nitride films the median was 0.8 too, but that range was 0.5 to 1.6, and it predicted the changes between one laboratory's films no better than assuming none. In–Zn and In–Ga–Zn oxides read 0.45 to 0.75, and no oxide of Hf or Zr could be checked. Other temperatures are nearly unchecked, and the cold values can be much lower still, as Si₃N₄'s was at 100 K.", "cautions": ["Some of these results are doubtful; see the notes after them."], "at_300_k_w_per_m_k": 0.754, "along_x_y_and_z_at_300_k_w_per_m_k": [0.746, 0.762, 0.755], "by_temperature_w_per_m_k": {"100 K": 0.407, "150 K": 0.543, "200 K": 0.64, "250 K": 0.708, "300 K": 0.754, "400 K": 0.811, "500 K": 0.841, "600 K": 0.859}, "notes_on_the_results": {"cautions": ["In this cell, some interpolated modes away from Γ are imaginary, and are left out."]}}, "dielectric_response": {"method": "Perturbation theory in r²SCAN+rVV10 by our DFT code, on a shifted 2×2×2 mesh, with the ions' part from the harmonic modes at Γ. One soft mode can dominate that part in a cell.", "known_error": "These weren't themselves checked against measurements. In 356 oxide cells both constants were a median 2% above those of a method in VASP, whose static constant erred by about 25% against measured oxides. That one was 1.6 to 1.8 times too high for five of nine films with much La or Zr, and only 0.4 to 0.6 of the four highest measured constants, those of Nb₂O₅, SrTa₂O₆, LaLuO₃ and a bismuth borate.", "electronic_dielectric_constant": 4.09, "static_dielectric_constant": 23.7, "mean_born_charges_e": {"Hf": 4.82, "La": 4.2, "O": -2.45, "Si": 3.4}}, "run_times": ["r²SCAN+rVV10 relaxation, perturbation theory with a field and Allen–Feldman sums in our DFT code (96 atoms): 703 s on 16 vCPUs (AMD EPYC)."]}